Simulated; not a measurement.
{"film": "amorphous In–Ga–Zn oxide (In:Ga:Zn = 2:3:1)", "defect": "an added O₂ molecule", "series": "O₂ molecules in amorphous In–Ga–Zn oxide (In:Ga:Zn = 2:3:1), from site to site", "method": "Plane-wave PAW DFT in our DFT code, at the one k-point (¼, ¼, ¼) and at the film's own fixed lattice. r²SCAN found the structures, with the middle of a smooth cutoff at 330 eV in the searches and then at 540 eV. HSE06, DD-PBE0 and HISS are single points at those structures, at 510 eV. DD-PBE0 has 1/ε∞ = 0.282 of exact exchange, by the film's calculated ε∞, and HISS is a double range-separated hybrid. An even number of electrons was relaxed without spin, and then tested for a lower magnetic state in r²SCAN, but not in the hybrids. \"HSE06, relaxed\" is no single point, but has each structure converged again in HSE06. At each charge DFT relaxed starting structures about the site. Where a first round of those gave a form of the wanted sort, with an even number of electrons, a learned potential proposed more. The lowest form of that sort was taken, which needn't be the lowest in the cell. Where hops were searched, it then settled, step by step, into any lower minimum that it reaches with its charge kept, either over less than 0.2 eV or, if that minimum is no hop away, by a way no higher than its lowest hop. The film wasn't annealed about it. The two added O stay bonded: as a molecule at 0, a superoxide at −1 and a peroxide at −2. Unlike other even forms, the molecule was relaxed with spin, as a triplet, and has to keep at least 1.4 of its spin of 2 on its own atoms. Two separate added O may lie lower, and so may the charge −4, as two oxide ions. The first starts lay within about 3.5 Å of the chosen O, and were followed wherever they relaxed to. No dispersion correction was added, which would lower a molecule's energy in the film. Its turning and rattling are treated as harmonic vibrations, which is crude in a wide void. A formation energy has the Fermi level at the same method's conduction edge, counts O from ½O₂ at rest, and has Kumagai and Oba's correction for a charge's images. A level (q/q′) is the Fermi level at which those charges' lowest forms tie. Unless they say otherwise, levels are counted from the same method's conduction edge in the perfect cell, with its atoms at rest, so a positive one is in the band. The valence edge is that cell's highest filled level, and a level under it means that the holes would rather be in the band. Two charges' forms may lie at different places, and what is calculated from both then includes the energy of that move. The edges are from a 2×2×2 mesh through Γ. Electrons that spread over more than a quarter of the atoms are the band's, and give no value. Atoms' charges and spins, lengths and harmonic wavenumbers are r²SCAN's, the last with all but the defect's own atoms held. A free energy adds the ideal gases, those atoms' modes and an O₂'s spin states, less the chosen O's three modes for each O of the film that those atoms include or replace, and no other change in the film's vibrations or edges. To see whether the glass itself had relaxed, each of r²SCAN's forms was undone and relaxed, which can miss a gain. A form one hop away wasn't, and may include one. It's the end of a hop that was recorded, and others may end lower. In, Ga and Zn count as bonded to O, F or N within 2.65, 2.35 and 2.5 Å, and to Cl within 0.35 more. Two anions are bonded within 2.1 Å, or 2.3 with Cl. A metal's count of O leaves out an added O₂. Its bond to O is broken or made if it passes that length by 0.15 Å on both sides. Coordinates are in Å from the middle of the defect's anions, or from the O that has most of a lone hole, as are a form's distances to the chosen site and to other forms. The film's change leaves out any atom that is added or taken out, with its bonds.", "film's_making": "The film is modelled by 8 cubic, periodic and stoichiometric cells of 174 atoms, with no surface and no hydrogen of their own. A learned potential cooled each from a melt, at 10 K/ps from 1,900 to 700 K, at no pressure. r²SCAN relaxed the cells to zero pressure, though a cube keeps a shear stress of about 1 GPa, and aged them: it put a vacancy (neutral, and +2) or a proton at each O, or a hydride beside each metal atom, relaxed, undid that and relaxed again, and kept any form that was over 0.04 eV lower with no O–O or metal–metal bond. A wider search can still find lower ones. A sputtered or ALD film isn't made so, and its structure may differ.", "known_errors": "At 30 sites of ten such defects in three compositions, r²SCAN's search was repeated with up to twice the starts and other random shakes. Of their 55 forms, 51 kept their energy within 0.05 eV. The other four differed by 0.3 to 0.5 eV (20 to 35% of r²SCAN's mean gap), two each way, so a search can miss a lower form. In cells four times as large, relaxed again in r²SCAN at the lower cutoff and with no new search, 55 formation energies moved by 0.13 eV, and 39 levels by 0.12 (root mean squares; both about 9% of that gap). Those of charged added O, of two holes and of two trapped electrons moved by up to 0.5. At the same structures, 16 r²SCAN levels differed in VASP by 0.04 eV, and 47 formation energies by 0.08 (root mean squares; 3 and 6% of that gap). From each method's conduction edge, 27 two-electron levels of added O, and of N, F or Cl in an O's place, lay on average 0.60 eV higher in r²SCAN than in the RPA with G₀W₀'s edge, and 0.42 higher in HSE06 (20 and 14% of G₀W₀'s gap). DD-PBE0's and HISS's differed from the RPA's by 2 and 4% of it (root mean squares).", "lab_check": "No energy or level of this defect in an amorphous film was compared with a measurement, so those and their trends with composition are unchecked. We found no sound measured energy of a peroxide of In, Ga or Zn. In crystals, the enthalpies of making Li₂O₂, SrO₂ and BaO₂ from their metals' oxides and O₂ were compared with measured ones, at 298 K and with r²SCAN's harmonic modes. HSE06's were too high by 0.29 eV for each added O (a root mean square; 49% of their size), which misses our bar of 0.2 eV, DD-PBE0's by 49%, HISS's by 41% and r²SCAN's by 27%. HSE06's changes between metals were off by 17% of the measured changes, within our bar of 50%. HSE06's gap of amorphous InGaZnO₄ is 21% under measured ones, and DD-PBE0's and HISS's are 8 to 9% over.", "cell": {"atoms": "In24 Ga36 Zn12 O102", "side_Å": 12.98, "film's_density_g/cm³": 5.81}, "site": "cell 7, site 109, an O that was chosen beside its cell's widest void", "cell's_gap_eV": {"r²SCAN": 1.61, "HSE06": 2.69, "DD-PBE0": 3.7, "HISS": 3.66, "HSE06, relaxed": 2.75}, "calculated_static_permittivity_in_the_correction": 12.9, "charges": [{"charge": "0", "starting_structures": "28, of which 2 shared their charge with a band, or had another spin on the molecule", "it_is": "a triplet O₂ molecule", "bonds": ["O–O at 1.226 Å"], "its_anions": [{"atom": "O", "its_metals_(and_how_many_O_each_has)": "none", "Bader_charge_e": -0.11, "spin": 0.84}, {"atom": "O", "its_metals_(and_how_many_O_each_has)": "Zn at 2.21 Å (5 O)", "Bader_charge_e": -0.09, "spin": 0.86}], "from_the_chosen_site_Å": 2.43, "film's_change": {"furthest_move": "O by 0.79 Å", "move_over_0.5_Å": "1 O"}, "its_own_atoms'_wavenumbers_cm⁻¹": [1420, 301, 276, 153, 135, 118], "formation_energy_eV": {"r²SCAN": 1.38, "HSE06": 1.91, "DD-PBE0": 1.88, "HISS": 1.83}, "to_add_for_a_free_energy_eV": {"against": "0.2 bar of O₂", "100 °C": 0.66, "250 °C": 0.9}}, {"charge": "−1", "starting_structures": "14, of which 1 shared their charge with a band, or had another spin on the molecule", "it_is": "a superoxide ion", "bonds": ["O–O at 1.332 Å"], "its_anions": [{"atom": "O", "its_metals_(and_how_many_O_each_has)": "Ga at 2.13 Å (5 O)", "Bader_charge_e": -0.42, "spin": 0.45}, {"atom": "O", "its_metals_(and_how_many_O_each_has)": "Ga at 2.12 Å (4 O), Zn at 2.18 Å (5 O)", "Bader_charge_e": -0.41, "spin": 0.46}], "from_the_chosen_site_Å": 2.56, "film's_change": {"furthest_move": "O by 0.89 Å", "move_over_0.5_Å": "1 O", "bonds_made": "1 In–O"}, "its_own_atoms'_wavenumbers_cm⁻¹": [1154, 446, 338, 242, 208, 157], "highest_filled_Kohn–Sham_level,_where_it's_over_the_valence_edge_and_lies_at_the_defect,_from_the_conduction_edge_eV": {"r²SCAN": -1.16, "HSE06": -2.36, "DD-PBE0": -3.4, "HISS": -3.41, "HSE06, relaxed": -2.26}, "formation_energy_eV": {"r²SCAN": 0.42, "HSE06": 0.66, "DD-PBE0": 0.2, "HISS": 0.12, "HSE06, relaxed": 0.6}, "of_which_the_images'_correction_in_r²SCAN_eV": 0.09, "to_add_for_a_free_energy_eV": {"against": "0.2 bar of O₂", "100 °C": 0.71}}, {"charge": "−2", "starting_structures": "40", "it_is": "a peroxide ion", "bonds": ["O–O at 1.472 Å"], "its_anions": [{"atom": "O", "its_metals_(and_how_many_O_each_has)": "Ga at 1.97 Å (4 O), In at 2.20 Å (5 O)", "Bader_charge_e": -0.75}, {"atom": "O", "its_metals_(and_how_many_O_each_has)": "Ga at 1.97 Å (3 O), Ga at 2.10 Å (4 O), In at 2.51 Å (5 O)", "Bader_charge_e": -0.71}], "from_the_chosen_site_Å": 3.95, "film's_change": {"furthest_move": "O by 0.82 Å", "move_over_0.5_Å": "3 O and 1 Ga", "bonds_broken": "1 Ga–O", "bonds_made": "1 In–O"}, "atoms_within_3.5_Å_xyz": "O 0.48 0.52 -0.21; O -0.48 -0.52 0.21; Ga 0.05 -1.01 2.03; Ga 0.40 1.02 -2.11; Ga -0.74 -1.77 -1.46; O -1.17 -0.05 -2.18; In -1.76 1.47 1.06; In 2.60 0.34 0.39; O -0.52 0.70 2.51; O 1.83 -1.04 1.81; O 1.13 -2.25 -1.27; O 2.17 1.74 -1.37; O -1.79 -2.55 -0.16; O -0.08 3.08 1.15; O -2.53 2.12 -0.76; O -3.10 -0.15 1.45", "its_own_atoms'_wavenumbers_cm⁻¹": [879, 623, 482, 359, 284, 254], "formation_energy_eV": {"r²SCAN": 0.05, "HSE06": 0.15, "DD-PBE0": -0.74, "HISS": -0.86, "HSE06, relaxed": 0.04}, "of_which_the_images'_correction_in_r²SCAN_eV": 0.35, "to_add_for_a_free_energy_eV": {"against": "0.2 bar of O₂", "100 °C": 0.79}}], "between_the_charges'_forms_in_r²SCAN_Å": {"0 and −1": 0.3, "0 and −2": 4.3, "−1 and −2": 4.5}, "levels_from_the_conduction_edge_eV": {"(0/−2)": {"r²SCAN": -0.67, "HSE06": -0.88, "DD-PBE0": -1.31, "HISS": -1.34}, "(0/−1)": {"r²SCAN": -0.96, "HSE06": -1.25, "DD-PBE0": -1.68, "HISS": -1.71}, "(−1/−2)": {"r²SCAN": -0.37, "HSE06": -0.51, "DD-PBE0": -0.94, "HISS": -0.98, "HSE06, relaxed": -0.56}}, "correlation_energy_U,_the_second_electron's_level_less_the_first's_eV": {"r²SCAN": 0.59, "HSE06": 0.74, "DD-PBE0": 0.74, "HISS": 0.73}, "stablest_of_these_charges_at_the_conduction_edge,_before_any_hop": {"r²SCAN": "−2", "HSE06": "−2", "DD-PBE0": "−2", "HISS": "−2"}, "those_methods_agree_on_it": true, "notes": ["At charge 0, relaxing in HSE06 led to another structure, with a move of 0.5 Å, so that has no value.", "HSE06's relaxation of the perfect film moved an atom by 0.5 Å, so its formation energies may include a change of the film's own."], "note_on_the_runs": "A run of rough relaxations has up to four, with the time of all and the steps of the longest.", "run_times": ["rough r²SCAN relaxations of a search, in our DFT code, 7 runs (176 atoms): 462 to 1,798 s each on 8 vCPUs (AMD EPYC, AMD EPYC 9755).", "rough r²SCAN relaxations of a search, in our DFT code, 28 runs (174 to 176 atoms): 91 to 1,387 s each on 4 vCPUs (AMD EPYC, Intel Xeon).", "relaxations with a learned potential, and not DFT, 2 runs (176 atoms): 5 to 10 s each on one shared H100.", "r²SCAN relaxation and single point, in our DFT code (176 atoms): 547 s on 16 vCPUs (AMD EPYC).", "single points in HSE06, DD-PBE0, HISS, with the search for lower states, in our DFT code, 3 runs (176 atoms): 40 to 205 s each on one H100.", "HSE06 relaxation and single point, in our DFT code, 3 runs (176 atoms): 22 to 76 s each on one H100.", "r²SCAN force constants by finite differences, in our DFT code, 4 runs (174 to 176 atoms): 338 to 1,977 s each on 8 vCPUs (AMD EPYC, Intel Xeon).", "r²SCAN relaxation and single point, in our DFT code, 2 runs (176 atoms): 585 to 724 s each on 8 vCPUs (Intel Xeon).", "the molecule O₂ in each method, in our DFT code (2 atoms): 42 s on one H200.", "rough r²SCAN relaxations of a search, in our DFT code (174 atoms): 10 s on one H200.", "r²SCAN relaxation and single point, in our DFT code (174 atoms): 14 s on one H200.", "single points in HSE06, DD-PBE0, HISS, with the search for lower states, in our DFT code (174 atoms): 54 s on one H200.", "HSE06 relaxation and single point, in our DFT code (174 atoms): 26 s on one H200.", "single points in r²SCAN, HSE06, DD-PBE0, HISS, with the search for lower states, in our DFT code (174 atoms): 125 s on one H200.", "single points in HSE06, with the search for lower states, in our DFT code (174 atoms): 35 s on one H200."]}